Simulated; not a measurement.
{"formula": "NaSr3NbO6", "space_group": "R-3c", "property": "refractive index and optical absorption", "method": {"name": "r²SCAN by independent particles, moved to HSE06's gap, without excitons, local fields, phonons or spin–orbit coupling", "program": "dft", "known_error": "In our tests on 54 crystals with direct gaps over 1.2 eV, it missed the refractive index measured below the gap by 3% on average, while Abbe numbers were about a quarter too high, and absorption near the edge was often only half the measured."}, "notes": ["The onsets share the error of HSE06's gap. In our tests on 35 oxides of early transition metals to which it gave over 4 eV, HSE06's gap was always wider than the measured one, mostly an edge of absorption, by 1.0 eV on average.", "Coordinates of k are in the reciprocal axes of the conventional cell.", "The remaining notes are on the crystal's structure and ground state.", "In a wide-gap oxide of Ti, V, Nb, Ta, Mo or W, the gap in r²SCAN is typically 0 to 15% below the measured edge of absorption, by our tests."], "values": {"refractive_index_at_long_wavelengths": 1.93, "electronic_permittivity": 3.71, "refractive_index_at_589_nm": 1.97, "refractive_index_at_589_nm_by_polarisation": {"across c": 1.97, "along c": 1.96}, "birefringence_at_long_wavelengths": 0.011, "birefringence_at_589_nm": 0.011, "abbe_number": 31, "onset_of_direct_absorption_at_1_per_μm_eV": 5.1, "onset_above_band_gap_eV": 0.15, "onset_of_direct_absorption_at_10_per_μm_eV": 5.25, "direct_absorption_at_589_nm_per_μm": 0, "efficiency_of_an_ideal_solar_cell_0.5_μm_thick_by_direct_absorption_percent": 0.0}, "structure": {"cell": {"a": 9.781, "c": 11.579}, "sites": [["Na", "6a", 0, 0, 0.25], ["Sr", "18e", 0.3522, 0, 0.25], ["Nb", "6b", 0, 0, 0], ["O", "36f", 0.0256, 0.1792, 0.4004]], "relaxed_in": "r²SCAN", "starting_structure": "a calculated one from the Materials Project"}, "ground_state": {"method": "r²SCAN", "program": "dft", "energy_above_hull_meV_per_atom": 0, "magnetic_order": "none"}, "notes_on_the_results": {"notes": ["Every transition is moved up by 1.05 eV, which makes the least direct gap 4.95 eV, as in HSE06. That is also its band gap.", "The transition across r²SCAN's least direct gap, at the zone-boundary point k = (0.5, 0.5, 0), is forbidden or nearly so: its Kane energy 2|p|²/m is under 0.01 eV. The first transition at that point whose mean Kane energy is 1 eV or more lies 0.80 eV higher.", "The polarisations' onsets lie close together: their spread, from where one reaches 1 per μm to where all do, is 0.03 eV.", "Up to 12 eV, the mean ε₂, smoothed, has 5 peaks, of which the lowest in energy and the most prominent are 4.5 at 6.0 eV, 5.0 at 6.6 eV, 4.0 at 9.1 eV and 5.0 at 10.9 eV."]}, "run_times": {"this_property": ["HSE06 single point with band energies (22 atoms, 3×3×3 k-mesh, bands at 3 k-points): 25 s on 16 vCPUs (AMD EPYC).", "r²SCAN single point with independent-particle optics, 2 runs (22 atoms, 54 k-points): 22 s (1 k-point for the optics, 79 empty bands) and 13 min (108 empty bands) on 4 vCPUs (AMD EPYC).", "Together these used 60 vCPU-minutes."]}}